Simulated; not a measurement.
{"formula": "ZrGeF6", "space_group": "Fm-3m", "property": "dielectric response", "method": {"name": "r²SCAN perturbation theory, at 0 K", "program": "dft", "known_error": "In our tests against measurements, in r²SCAN, electronic permittivities under 5, in transition metals' compounds, were typically 10% off (4 crystals), and static ones from 20 to 40 were 16% off (20, mostly measured at room temperature)."}, "notes": ["The indices and the reflectance, at normal incidence, hold well below the gap and above the vibrations, and the polarisability is by Clausius and Mossotti's relation.", "Tensors have x along a and y in the plane of a and b, and a Born tensor is that of the atom at its site's listed position, with a row for each direction of the field.", "The listed frequencies are harmonic, at Γ and transverse, with each degenerate set given once, and a negative one is imaginary. Stability away from Γ wasn't calculated.", "The remaining notes are on the crystal's structure and ground state.", "The gap of a halide in r²SCAN is typically 25 to 35% too narrow, by our tests."], "caution": "Some of these results are doubtful; see the notes after them.", "structure": {"cell": {"a": 8.504}, "sites": [["Zr", "4a", 0, 0, 0], ["Ge", "4b", 0.5, 0.5, 0.5], ["F", "24e", 0.2371, 0, 0]], "relaxed_in": "r²SCAN", "starting_structure": "a calculated one from the Alexandria database"}, "values": {"static_permittivity": 37.0, "electronic_permittivity": 2.38, "ionic_permittivity": 34.6, "refractive_index": 1.54, "principal_refractive_indices": [1.544, 1.544, 1.544], "birefringence": 0.0, "reflectance_below_the_gap": 0.046, "electronic_polarisability_Å3_per_formula_unit": 11.6, "static_permittivity_tensor": [[37.0, 0, 0], [0, 37.0, 0], [0, 0, 37.0]], "electronic_permittivity_tensor": [[2.38, 0, 0], [0, 2.38, 0], [0, 0, 2.38]], "born_charges_e": [{"site": "Zr", "mean": 5.29}, {"site": "Ge", "mean": 3.6}, {"site": "F", "mean": -1.48, "tensor": [[-3.44, 0, 0], [0, -0.5, 0], [0, 0, -0.5]]}], "infrared_active_frequencies_cm-1": [85, 165, 386], "permittivity_that_each_adds": [32.3, 0.05, 2.25], "other_optical_frequencies_cm-1": [-23, 100, 210, 440, 614], "highest_polar_longitudinal_frequency_cm-1": 589}, "ground_state": {"method": "r²SCAN", "program": "dft", "energy_above_hull_meV_per_atom": 119, "magnetic_order": "none"}, "notes_on_the_results": {"notes": ["Of the 34.6 that the ions add to the mean permittivity, 32.3 comes from the vibration at 85 cm⁻¹ (kinetic energy 67% Ge and 32% F).", "The lowest optical vibration's kinetic energy is 100% F, and the highest one's 100% F.", "The lowest frequency is too near zero to tell whether the crystal would distort, since for such a vibration a real one under 29 cm⁻¹ can't be told from an imaginary one.", "The structure's symmetry forbids piezoelectricity.", "The remaining notes are on the crystal's structure and ground state.", "Another structure of this formula, one built by analogy with a form of ZrSnF₆, in space group P2/c, lies 106 meV per atom below the crystal."]}, "run_times": {"this_property": ["r²SCAN DFPT Γ-point phonons, permittivity and Born charges with their ground state (8 atoms, 4×4×4 k-mesh, further k-points of its own for the field's response): 58 s on 4 vCPUs (Intel Xeon)."]}}